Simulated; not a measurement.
{"material": "PdCoO₂ on diamond(111)", "family": "contacts to diamond", "design": {"semiconductor": "diamond", "face": "(111)", "contact": "PdCoO2", "termination": null}, "name": "PdCoO₂ on diamond(111)", "semiconductor": "diamond", "semiconductor_face": "(111)", "contact": "PdCoO2", "contact_structure": "delafossite", "contact_space_group": "R-3m", "spin": "none, so any magnetic order is left out", "terminating_element": null, "segregated_element": null, "method": "Periodic cells of alternating semiconductor and contact, each with two interfaces and its own orientation of the contact, which takes the strain. The learned potential PET-MAD chose each cell's endings and arrangement. Our DFT code then relaxed all but the semiconductor's middle in r²SCAN (PAW, 480 eV). A barrier joins r²SCAN's Fermi level to the bulk's HSE06 band edges through the electrostatic potential in that middle, with spin–orbit coupling in the valence edge. It and the interface energy are means of the cell's two interfaces. The interface energy is against the bulk semiconductor and the strained contact, whose strain energy is the learned potential's, at the chemical potentials given, which are in the middle of any range that is left free, and against the pure element for any added atoms. That with no reservoir has each cell at the potentials that favour it least, of those that the two crystals allow. A relaxation has settled once its forces are under 0.12 eV/Å and the next step promises under 0.03 eV, or once they are under 0.35 eV/Å and two steps have gained under 0.03 eV.", "check_against_measurements": {"summary": "This method failed its comparison with measurements on such contacts. Against published hole barriers of 38 contacts on bare or terminated diamond, it was 0.62 eV off (root mean square), and 0.31 eV too high on average. The difference between two contacts or terminations was 0.66 eV off, which ties with the 0.67 eV of predicting none. Compounds and interface energies are unchecked. That comparison came before terminated faces were made to keep their order, and a rerun of most of those cases was no better. The calculated gap is 5.30 eV, against a measured 5.47 (as quoted by Baumann and Nemanich, Journal of Applied Physics 83, 2072, 1998). So these values are this method's, and aren't known to be a real contact's.", "properties": {}}, "notes": ["every interface is clean and at 0 K; the search lets the outer 3 to 4 Å of each crystal mix, which for a reactive metal can take up most or all of the contact, as that may be only 11 Å thick", "the search is short and can miss the lowest arrangement, and the barriers have no image lowering or band bending", "the k-mesh is shifted to leave out the zone's centre, so states at a band's very edge aren't sampled; a negative barrier means that the Fermi level lies in the band, and its size is rough", "VASP supplied the band edges' small steps from the k-mesh to the true extrema, and the spin–orbit shift"], "electron_barrier_eV": 3.42, "hole_barrier_eV": 1.87, "hse06_band_gap_eV": 5.3, "interface_energy_J_per_m2": 2.71, "interface_energy_with_no_reservoir_J_per_m2": 4.55, "values_are": "means over the cells", "cells_without_a_result": 0, "barrier_standard_error_eV": 0.08, "barrier_standard_error_is": "from these cells' scatter", "chemical_potentials_against_the_elements_eV": {"C": 0.0, "Pd": -1.44, "Co": -1.44, "O": -0.72}, "cells": [{"contact_face": "(0001)", "contact_strains_percent": [1.0, 1.0], "area_angstrom2": 49.4, "formula": "C198Co20O43Pd14", "electron_barrier_eV": 3.58, "hole_barrier_eV": 1.71, "interface_energy_J_per_m2": 2.55, "rough_electron_barriers_at_the_semiconductors_upper_and_lower_faces_from_the_field_in_its_middle_eV": [3.46, 3.71], "k_mesh": [4, 4, 1], "largest_force_eV_per_angstrom": 0.159, "relaxation_settled": true, "thickest_mixed_layer_angstrom": 0.0, "contact_atoms": 77, "contact_atoms_over_3.6_angstrom_from_the_semiconductors": 42, "structure_from_the_learned_potential": {"lattice_angstrom": [[7.553, 0.0, 0.0], [-3.777, 6.541, 0.0], [-1.733, -2.015, 37.873]], "species": ["O", "O", "O", "O", "O", "O", "Co", "O", "Co", "Co", "Co", "Co", "Co", "Co", "O", "O", "O", "O", "O", "O", "O", "O", "C", "C", "C", "C", "C", "C", "C", "C", "C", "C", "C", "C", "C", "C", "C", "C", "C", "C", "C", "C", "C", "C", "C", "C", "C", "C", "C", "C", "C", "C", "C", "C", "C", "C", "C", "C", "C", "C", "C", "C", "C", "C", "C", "C", "C", "C", "C", "C", "C", "C", "C", "C", "C", "C", "C", "C", "C", "C", "C", "C", "C", "C", "C", "C", "C", "C", "C", "C", "C", "C", "C", "C", "C", "C", "C", "C", "C", "C", "C", "C", "C", "C", "C", "C", "C", "C", "C", "C", "C", "C", "C", "C", "C", "C", "C", "C", "C", "C", "C", "C", "C", "C", "C", "C", "C", "C", "C", "C", "C", "C", "C", "C", "C", "C", "C", "C", "C", "C", "C", "C", "C", "C", "C", "C", "C", "C", "C", "C", "C", "C", "C", "C", "C", "C", "C", "C", "C", "C", "C", "C", "C", "C", "C", "C", "C", "C", "C", "C", "C", "C", "C", "C", "C", "C", "C", "C", "C", "C", "C", "C", "C", "C", "C", "C", "C", "C", "C", "C", "C", "C", "C", "C", "C", "C", "C", "C", "C", "C", "C", "C", "C", "C", "C", "C", "C", "C", "C", "C", "C", "C", "C", "C", "C", "C", "C", "C", "C", "C", "O", "O", "O", "O", "O", "O", "O", "Co", "Co", "Co", "Co", "Co", "Co", "O", "O", "O", "O", "O", "O", "O", "Pd", "Pd", "Pd", "Pd", "Pd", "Pd", "Pd", "O", "O", "O", "O", "O", "O", "O", "Co", "Co", "Co", "Co", "Co", "Co", "Co", "O", "O", "O", "O", "O", "O", "O", "Pd", "Pd", "Pd", "Pd", "Pd", "Pd", "Pd"], "cartesian_positions_angstrom": [[0.613, 2.191, -14.065], [4.086, 5.89, -14.025], [2.852, 0.51, -14.054], [3.066, 3.274, -14.048], [1.235, 5.044, -14.039], [5.716, 0.937, -14.054], [-1.155, 2.588, -13.823], [-1.395, 4.407, -13.811], [4.107, 1.85, -13.793], [1.241, 0.684, -13.055], [2.494, 6.039, -13.052], [1.537, 3.5, -13.045], [-0.228, 5.619, -13.018], [4.871, 3.71, -12.427], [2.697, 4.473, -11.963], [6.128, 2.454, -11.943], [4.882, 0.016, -11.952], [0.132, 4.24, -11.917], [-0.124, 0.297, -11.909], [3.818, 2.345, -11.91], [-1.503, 6.251, -11.898], [1.49, 2.102, -11.892], [1.22, 6.537, -10.557], [2.549, 4.396, -10.541], [-1.275, 2.231, -10.541], [0.051, 4.334, -10.531], [-0.026, 0.056, -10.535], [-1.31, 6.475, -10.529], [1.313, 2.164, -10.522], [3.789, 2.174, -10.52], [5.026, 4.328, -10.511], [3.747, 0.708, -10.052], [3.793, 5.103, -10.04], [6.265, 0.75, -10.042], [0.019, 2.895, -10.029], [-1.262, 5.036, -10.025], [1.273, 5.093, -10.02], [1.255, 0.72, -10.001], [2.54, 2.919, -10.008], [5.028, 2.912, -9.965], [3.766, 0.718, -8.488], [6.278, 0.737, -8.486], [3.781, 5.101, -8.479], [1.261, 0.724, -8.467], [0.012, 2.902, -8.481], [1.271, 5.09, -8.478], [2.527, 2.921, -8.471], [-1.249, 5.07, -8.476], [5.033, 2.901, -8.452], [2.52, 5.822, -7.967], [-2.512, 5.81, -7.965], [0.004, 5.808, -7.965], [1.264, 3.638, -7.955], [5.026, 1.448, -7.956], [-0.002, 1.453, -7.968], [2.521, 1.455, -7.966], [-1.252, 3.627, -7.953], [3.78, 3.644, -7.952], [2.522, 5.819, -6.422], [1.264, 3.636, -6.414], [-1.251, 3.63, -6.416], [5.034, 1.451, -6.419], [-2.511, 5.81, -6.424], [0.002, 1.454, -6.425], [0.004, 5.812, -6.421], [3.782, 3.64, -6.416], [2.524, 1.454, -6.423], [2.523, 4.363, -5.903], [6.296, 2.177, -5.906], [0.004, 4.36, -5.901], [1.264, 2.18, -5.909], [0.007, 0.0, -5.913], [1.26, 6.542, -5.904], [3.78, 2.182, -5.902], [2.522, -0.001, -5.908], [5.043, 4.359, -5.901], [2.523, 4.364, -4.362], [-1.254, 2.177, -4.368], [1.26, 2.178, -4.369], [0.003, 4.359, -4.361], [0.005, 0.002, -4.372], [2.521, 0.0, -4.367], [3.779, 2.182, -4.364], [1.265, 6.54, -4.364], [-2.516, 4.359, -4.364], [5.042, 2.905, -3.851], [3.782, 5.092, -3.85], [6.301, 0.726, -3.852], [0.003, 2.905, -3.851], [-1.258, 5.087, -3.853], [1.262, 0.725, -3.852], [2.518, 2.907, -3.852], [1.262, 5.087, -3.851], [3.78, 0.726, -3.854], [5.036, 2.907, -2.313], [3.777, 5.088, -2.313], [6.294, 0.727, -2.313], [0.0, 2.907, -2.313], [-1.259, 5.088, -2.313], [1.259, 0.727, -2.313], [2.518, 2.907, -2.313], [1.259, 5.088, -2.313], [3.777, 0.727, -2.313], [-1.259, 3.634, -1.799], [-2.518, 5.814, -1.799], [0.0, 1.454, -1.799], [1.259, 3.634, -1.799], [0.0, 5.814, -1.799], [2.518, 1.454, -1.799], [3.777, 3.634, -1.799], [2.518, 5.814, -1.799], [5.036, 1.454, -1.799], [-1.259, 3.634, -0.257], [-2.518, 5.814, -0.257], [0.0, 1.454, -0.257], [1.259, 3.634, -0.257], [0.0, 5.814, -0.257], [2.518, 1.454, -0.257], [3.777, 3.634, -0.257], [2.518, 5.814, -0.257], [5.036, 1.454, -0.257], [0.0, 4.361, 0.257], [-1.259, 6.541, 0.257], [1.259, 2.18, 0.257], [2.518, 4.361, 0.257], [1.259, 6.541, 0.257], [3.777, 2.18, 0.257], [5.036, 4.361, 0.257], [0.0, 0.0, 0.257], [-1.259, 2.18, 0.257], [0.0, 4.361, 1.799], [-1.259, 6.541, 1.799], [1.259, 2.18, 1.799], [2.518, 4.361, 1.799], [1.259, 6.541, 1.799], [3.777, 2.18, 1.799], [5.036, 4.361, 1.799], [0.0, 0.0, 1.799], [-1.259, 2.18, 1.799], [1.259, 5.088, 2.313], [3.777, 0.727, 2.313], [2.518, 2.907, 2.313], [3.777, 5.088, 2.313], [6.294, 0.727, 2.313], [5.036, 2.907, 2.313], [-1.259, 5.088, 2.313], [1.259, 0.727, 2.313], [0.0, 2.907, 2.313], [1.253, 5.09, 3.851], [3.772, 0.728, 3.854], [2.516, 2.911, 3.852], [3.773, 5.091, 3.854], [6.294, 0.728, 3.853], [5.033, 2.909, 3.848], [-1.26, 5.088, 3.853], [1.258, 0.73, 3.852], [0.001, 2.916, 3.851], [2.514, 1.46, 4.366], [5.035, 1.457, 4.359], [-1.264, 3.632, 4.361], [2.513, 5.814, 4.364], [-0.004, 5.816, 4.367], [3.776, 3.635, 4.36], [1.259, 3.638, 4.367], [-2.519, 5.818, 4.362], [-0.001, 1.461, 4.363], [2.523, 1.463, 5.904], [-0.009, 5.817, 5.905], [5.034, 1.452, 5.9], [2.518, 5.81, 5.903], [-1.266, 3.637, 5.902], [3.77, 3.64, 5.898], [1.258, 3.633, 5.909], [-2.522, 5.811, 5.903], [-0.003, 1.449, 5.908], [1.259, 6.533, 6.408], [2.512, 0.011, 6.407], [-0.008, 4.361, 6.414], [-2.527, 4.36, 6.418], [2.517, 4.358, 6.418], [6.289, 2.18, 6.417], [1.256, 2.181, 6.417], [3.783, 2.192, 6.416], [3.776, 6.534, 6.417], [1.266, 6.533, 7.946], [2.521, 0.018, 7.945], [-0.016, 4.368, 7.953], [5.021, 4.369, 7.963], [1.259, 2.192, 7.963], [2.513, 4.343, 7.963], [6.287, 2.175, 7.964], [3.783, 6.534, 7.96], [3.791, 2.189, 7.961], [-1.286, 5.116, 8.447], [1.252, 5.063, 8.444], [3.805, 0.737, 8.446], [-0.023, 2.92, 8.458], [1.271, 0.742, 8.463], [6.3, 0.704, 8.463], [5.042, 2.923, 8.484], [3.756, 5.082, 8.485], [2.531, 2.893, 8.488], [-1.276, 5.16, 10.015], [1.26, 0.767, 10.028], [-0.042, 2.882, 10.025], [3.848, 0.705, 10.013], [6.327, 0.706, 10.028], [1.202, 5.03, 10.012], [2.535, 2.872, 10.056], [5.056, 2.938, 10.052], [3.734, 5.079, 10.055], [0.002, 5.814, 10.33], [0.0, 1.449, 10.407], [-2.604, 5.899, 10.542], [5.15, 1.479, 10.547], [1.22, 3.511, 10.54], [-1.265, 3.745, 10.544], [2.419, 5.753, 10.543], [2.618, 1.4, 10.547], [3.777, 3.625, 10.567], [-2.86, 6.143, 11.932], [2.065, 5.647, 11.921], [-1.174, 4.106, 11.921], [2.888, 1.148, 11.924], [5.495, 1.581, 11.934], [1.138, 3.164, 11.93], [3.773, 3.632, 12.012], [-2.587, 4.771, 13.069], [4.172, 2.035, 13.072], [2.19, 4.091, 13.068], [1.543, 1.095, 13.101], [-0.46, 2.969, 13.105], [6.466, 0.296, 13.104], [3.352, 5.268, 13.998], [5.409, 3.184, 14.004], [2.573, 2.444, 14.0], [4.843, 0.545, 13.983], [0.567, 4.256, 13.98], [-1.642, 6.106, 13.978], [-0.002, 1.452, 14.059], [0.56, 4.245, 15.938], [5.397, 3.274, 15.995], [2.661, 2.405, 15.995], [-1.633, 6.117, 15.936], [3.277, 5.209, 15.99], [-0.002, 1.452, 16.033], [4.856, 0.538, 15.941], [0.548, 4.256, 17.954], [5.391, 3.319, 17.986], [2.702, 2.381, 17.988], [-1.607, 6.127, 17.953], [3.241, 5.182, 17.98], [-0.008, 1.453, 18.004], [4.849, 0.524, 17.96], [1.081, 2.698, 18.928], [5.922, 1.761, 18.938], [3.239, 0.828, 18.931], [-1.072, 4.569, 18.906], [3.774, 3.624, 18.937], [-3.228, 6.435, 18.92], [1.614, 5.504, 18.91], [1.628, 1.138, 19.875], [6.475, 0.2, 19.853], [-0.003, 5.816, 19.851], [-0.543, 3.011, 19.862], [4.307, 2.063, 19.921], [-2.688, 4.876, 19.849], [2.156, 3.948, 19.874], [0.068, 5.681, 21.843], [-2.688, 4.916, 21.836], [2.228, 3.933, 21.887], [1.513, 1.186, 21.875], [6.478, 0.191, 21.83], [-0.538, 3.012, 21.84], [4.315, 2.159, 21.988]]}, "structure_relaxed_in_r2scan": {"lattice_angstrom": [[7.553, 0.0, 0.0], [-3.777, 6.541, 0.0], [-1.746, -2.038, 37.899]], "species": ["O", "O", "O", "O", "O", "O", "Co", "O", "Co", "Co", "Co", "Co", "Co", "Co", "O", "O", "O", "O", "O", "O", "O", "O", "C", "C", "C", "C", "C", "C", "C", "C", "C", "C", "C", "C", "C", "C", "C", "C", "C", "C", "C", "C", "C", "C", "C", "C", "C", "C", "C", "C", "C", "C", "C", "C", "C", "C", "C", "C", "C", "C", "C", "C", "C", "C", "C", "C", "C", "C", "C", "C", "C", "C", "C", "C", "C", "C", "C", "C", "C", "C", "C", "C", "C", "C", "C", "C", "C", "C", "C", "C", "C", "C", "C", "C", "C", "C", "C", "C", "C", "C", "C", "C", "C", "C", "C", "C", "C", "C", "C", "C", "C", "C", "C", "C", "C", "C", "C", "C", "C", "C", "C", "C", "C", "C", "C", "C", "C", "C", "C", "C", "C", "C", "C", "C", "C", "C", "C", "C", "C", "C", "C", "C", "C", "C", "C", "C", "C", "C", "C", "C", "C", "C", "C", "C", "C", "C", "C", "C", "C", "C", "C", "C", "C", "C", "C", "C", "C", "C", "C", "C", "C", "C", "C", "C", "C", "C", "C", "C", "C", "C", "C", "C", "C", "C", "C", "C", "C", "C", "C", "C", "C", "C", "C", "C", "C", "C", "C", "C", "C", "C", "C", "C", "C", "C", "C", "C", "C", "C", "C", "C", "C", "C", "C", "C", "C", "C", "C", "C", "C", "C", "O", "O", "O", "O", "O", "O", "O", "Co", "Co", "Co", "Co", "Co", "Co", "O", "O", "O", "O", "O", "O", "O", "Pd", "Pd", "Pd", "Pd", "Pd", "Pd", "Pd", "O", "O", "O", "O", "O", "O", "O", "Co", "Co", "Co", "Co", "Co", "Co", "Co", "O", "O", "O", "O", "O", "O", "O", "Pd", "Pd", "Pd", "Pd", "Pd", "Pd", "Pd"], "cartesian_positions_angstrom": [[0.583, 2.209, -14.072], [4.097, 5.854, -14.033], [2.871, 0.526, -14.072], [3.065, 3.241, -14.073], [1.25, 5.056, -14.056], [5.738, 0.959, -14.055], [-1.187, 2.629, -13.806], [-1.362, 4.425, -13.888], [4.129, 1.864, -13.822], [1.231, 0.685, -13.078], [2.499, 6.056, -13.07], [1.549, 3.502, -13.063], [-0.233, 5.622, -13.04], [4.786, 3.759, -12.356], [2.746, 4.486, -11.978], [6.119, 2.51, -11.932], [4.872, 0.023, -11.964], [0.149, 4.241, -11.931], [-0.139, 0.343, -11.915], [3.82, 2.333, -11.908], [-1.545, 6.208, -11.915], [1.499, 2.096, -11.903], [1.218, 6.534, -10.573], [2.555, 4.4, -10.549], [-1.278, 2.238, -10.55], [0.049, 4.337, -10.548], [-0.029, 0.061, -10.546], [-1.318, 6.475, -10.548], [1.315, 2.17, -10.539], [3.789, 2.171, -10.523], [5.02, 4.326, -10.509], [3.745, 0.707, -10.065], [3.792, 5.107, -10.04], [6.262, 0.755, -10.05], [0.021, 2.898, -10.038], [-1.265, 5.044, -10.032], [1.272, 5.093, -10.03], [1.25, 0.725, -10.014], [2.542, 2.922, -10.016], [5.027, 2.906, -9.96], [3.76, 0.72, -8.496], [6.276, 0.741, -8.49], [3.78, 5.106, -8.481], [1.256, 0.726, -8.478], [0.008, 2.906, -8.487], [1.268, 5.091, -8.484], [2.524, 2.921, -8.477], [-1.251, 5.069, -8.482], [5.032, 2.902, -8.448], [2.517, 5.825, -7.97], [-2.512, 5.813, -7.969], [-0.0, 5.811, -7.974], [1.263, 3.638, -7.964], [5.023, 1.45, -7.962], [-0.004, 1.457, -7.974], [2.515, 1.457, -7.97], [-1.255, 3.627, -7.957], [3.776, 3.645, -7.957], [2.516, 5.82, -6.425], [1.261, 3.636, -6.422], [-1.253, 3.633, -6.421], [5.03, 1.449, -6.423], [-2.515, 5.814, -6.426], [-0.001, 1.454, -6.429], [0.0, 5.813, -6.427], [3.776, 3.64, -6.42], [2.519, 1.455, -6.426], [2.518, 4.365, -5.908], [6.293, 2.179, -5.912], [0.002, 4.361, -5.908], [1.259, 2.181, -5.913], [0.001, 0.001, -5.914], [1.256, 6.541, -5.908], [3.776, 2.183, -5.909], [2.518, 0.0, -5.912], [5.038, 4.362, -5.909], [2.518, 4.363, -4.366], [-1.259, 2.177, -4.37], [1.26, 2.179, -4.37], [0.0, 4.361, -4.367], [0.002, -0.0, -4.371], [2.52, -0.001, -4.37], [3.776, 2.179, -4.367], [1.26, 6.54, -4.368], [-2.517, 4.36, -4.368], [5.036, 2.906, -3.855], [3.778, 5.089, -3.854], [6.296, 0.726, -3.854], [0.0, 2.905, -3.855], [-1.26, 5.088, -3.854], [1.26, 0.726, -3.856], [2.519, 2.908, -3.855], [1.258, 5.088, -3.853], [3.778, 0.725, -3.854], [5.036, 2.907, -2.313], [3.777, 5.088, -2.313], [6.294, 0.727, -2.313], [0.0, 2.907, -2.313], [-1.259, 5.088, -2.313], [1.259, 0.727, -2.313], [2.518, 2.907, -2.313], [1.259, 5.088, -2.313], [3.777, 0.727, -2.313], [-1.259, 3.634, -1.799], [-2.518, 5.814, -1.799], [0.0, 1.454, -1.799], [1.259, 3.634, -1.799], [0.0, 5.814, -1.799], [2.518, 1.454, -1.799], [3.777, 3.634, -1.799], [2.518, 5.814, -1.799], [5.036, 1.454, -1.799], [-1.259, 3.634, -0.257], [-2.518, 5.814, -0.257], [0.0, 1.454, -0.257], [1.259, 3.634, -0.257], [0.0, 5.814, -0.257], [2.518, 1.454, -0.257], [3.777, 3.634, -0.257], [2.518, 5.814, -0.257], [5.036, 1.454, -0.257], [0.0, 4.361, 0.257], [-1.259, 6.541, 0.257], [1.259, 2.18, 0.257], [2.518, 4.361, 0.257], [1.259, 6.541, 0.257], [3.777, 2.18, 0.257], [5.036, 4.361, 0.257], [0.0, 0.0, 0.257], [-1.259, 2.18, 0.257], [0.0, 4.361, 1.799], [-1.259, 6.541, 1.799], [1.259, 2.18, 1.799], [2.518, 4.361, 1.799], [1.259, 6.541, 1.799], [3.777, 2.18, 1.799], [5.036, 4.361, 1.799], [0.0, 0.0, 1.799], [-1.259, 2.18, 1.799], [1.259, 5.088, 2.313], [3.777, 0.727, 2.313], [2.518, 2.907, 2.313], [3.777, 5.088, 2.313], [6.294, 0.727, 2.313], [5.036, 2.907, 2.313], [-1.259, 5.088, 2.313], [1.259, 0.727, 2.313], [0.0, 2.907, 2.313], [1.256, 5.087, 3.854], [3.778, 0.722, 3.854], [2.518, 2.906, 3.854], [3.775, 5.084, 3.853], [6.295, 0.725, 3.856], [5.038, 2.906, 3.854], [-1.261, 5.087, 3.854], [1.262, 0.724, 3.856], [0.001, 2.907, 3.856], [2.52, 1.453, 4.368], [5.035, 1.452, 4.368], [-1.26, 3.634, 4.372], [2.518, 5.811, 4.368], [-0.002, 5.811, 4.369], [3.778, 3.632, 4.37], [1.26, 3.634, 4.37], [-2.52, 5.812, 4.37], [0.002, 1.452, 4.37], [2.522, 1.456, 5.911], [0.0, 5.814, 5.908], [5.038, 1.454, 5.911], [2.516, 5.809, 5.91], [-1.263, 3.633, 5.914], [3.778, 3.635, 5.911], [1.257, 3.633, 5.912], [-2.519, 5.816, 5.912], [0.002, 1.451, 5.916], [1.26, 6.537, 6.42], [2.521, 0.005, 6.42], [-0.007, 4.36, 6.42], [-2.522, 4.363, 6.429], [2.518, 4.354, 6.428], [6.293, 2.178, 6.429], [1.262, 2.183, 6.429], [3.782, 2.185, 6.426], [3.776, 6.536, 6.429], [1.269, 6.528, 7.959], [2.525, 0.017, 7.958], [-0.018, 4.36, 7.959], [5.027, 4.369, 7.977], [1.258, 2.184, 7.976], [2.515, 4.35, 7.977], [6.292, 2.178, 7.975], [3.78, 6.54, 7.976], [3.789, 2.185, 7.974], [-1.28, 5.117, 8.464], [1.244, 5.057, 8.465], [3.811, 0.731, 8.462], [-0.016, 2.914, 8.479], [1.272, 0.738, 8.48], [6.296, 0.71, 8.481], [5.042, 2.921, 8.502], [3.762, 5.087, 8.503], [2.527, 2.896, 8.502], [-1.275, 5.151, 10.026], [1.257, 0.758, 10.032], [-0.026, 2.89, 10.03], [3.84, 0.71, 10.024], [6.322, 0.712, 10.032], [1.213, 5.04, 10.027], [2.534, 2.872, 10.072], [5.055, 2.935, 10.073], [3.741, 5.088, 10.074], [0.001, 5.815, 10.367], [-0.001, 1.454, 10.47], [-2.592, 5.893, 10.56], [5.141, 1.476, 10.563], [1.228, 3.529, 10.561], [-1.253, 3.737, 10.554], [2.426, 5.768, 10.555], [2.604, 1.395, 10.556], [3.776, 3.632, 10.59], [-2.865, 6.137, 11.944], [2.043, 5.654, 11.925], [-1.162, 4.122, 11.924], [2.894, 1.123, 11.926], [5.49, 1.597, 11.946], [1.156, 3.17, 11.944], [3.779, 3.632, 12.031], [-2.582, 4.776, 13.088], [4.168, 2.027, 13.092], [2.193, 4.098, 13.088], [1.542, 1.068, 13.095], [-0.435, 2.983, 13.095], [6.447, 0.311, 13.095], [3.354, 5.288, 14.01], [5.419, 3.173, 14.012], [2.556, 2.441, 14.013], [4.819, 0.512, 13.99], [0.555, 4.29, 13.987], [-1.596, 6.096, 13.986], [-0.001, 1.454, 14.056], [0.565, 4.238, 15.943], [5.396, 3.265, 16.002], [2.65, 2.411, 16.003], [-1.646, 6.118, 15.942], [3.284, 5.222, 15.998], [0.001, 1.458, 16.033], [4.861, 0.546, 15.947], [0.544, 4.263, 17.967], [5.392, 3.321, 17.991], [2.705, 2.388, 17.994], [-1.607, 6.132, 17.965], [3.241, 5.186, 17.987], [-0.003, 1.457, 18.004], [4.853, 0.517, 17.974], [1.085, 2.704, 18.931], [5.926, 1.765, 18.939], [3.243, 0.831, 18.936], [-1.073, 4.574, 18.917], [3.777, 3.63, 18.942], [-3.228, 6.438, 18.926], [1.618, 5.502, 18.923], [1.628, 1.141, 19.878], [6.472, 0.206, 19.867], [-0.0, 5.819, 19.875], [-0.541, 3.015, 19.866], [4.313, 2.07, 19.923], [-2.689, 4.883, 19.865], [2.162, 3.946, 19.885], [0.088, 5.65, 21.876], [-2.696, 4.911, 21.858], [2.226, 3.931, 21.909], [1.477, 1.181, 21.885], [6.468, 0.19, 21.854], [-0.535, 3.009, 21.852], [4.349, 2.208, 21.983]]}}, {"contact_face": "(0001)", "contact_strains_percent": [2.9, 2.9], "area_angstrom2": 22.0, "formula": "C72Co9O18Pd6", "electron_barrier_eV": 3.3, "hole_barrier_eV": 2.0, "interface_energy_J_per_m2": 2.63, "k_mesh": [6, 6, 1], "largest_force_eV_per_angstrom": 0.277, "relaxation_settled": true, "thickest_mixed_layer_angstrom": 0.0, "contact_atoms": 33, "contact_atoms_over_3.6_angstrom_from_the_semiconductors": 15, "structure_from_the_learned_potential": {"lattice_angstrom": [[5.035, 0.0, 0.0], [-2.518, 4.361, 0.0], [2.93, -2.178, 33.457]], "species": ["O", "O", "O", "Co", "Co", "Co", "O", "O", "O", "C", "C", "C", "C", "C", "C", "C", "C", "C", "C", "C", "C", "C", "C", "C", "C", "C", "C", "C", "C", "C", "C", "C", "C", "C", "C", "C", "C", "C", "C", "C", "C", "C", "C", "C", "C", "C", "C", "C", "C", "C", "C", "C", "C", "C", "C", "C", "C", "C", "C", "C", "C", "C", "C", "C", "C", "C", "C", "C", "C", "C", "C", "C", "C", "C", "C", "C", "C", "C", "C", "C", "C", "O", "O", "O", "Co", "Co", "Co", "O", "O", "O", "Pd", "Pd", "Pd", "O", "O", "O", "Co", "Co", "Co", "O", "O", "O", "Pd", "Pd", "Pd"], "cartesian_positions_angstrom": [[-0.487, 2.06, -11.817], [2.189, 0.714, -11.826], [2.03, 3.708, -11.824], [-1.271, 3.614, -10.978], [1.247, 2.165, -10.971], [3.754, 0.699, -10.734], [0.845, 0.7, -9.889], [2.726, 2.536, -9.884], [0.196, 3.281, -9.888], [1.175, 0.718, -8.479], [2.558, 2.825, -8.474], [0.037, 2.972, -8.472], [3.773, 0.714, -8.433], [-1.264, 3.628, -7.982], [-0.036, 1.47, -7.972], [1.299, 3.636, -7.973], [2.508, 1.399, -7.976], [-1.261, 3.633, -6.428], [-0.003, 1.477, -6.417], [1.279, 3.632, -6.419], [2.504, 1.437, -6.422], [0.001, 4.35, -5.91], [-2.514, 4.368, -5.91], [3.768, 2.181, -5.911], [1.263, 2.183, -5.9], [2.516, -0.005, -4.367], [1.257, 2.178, -4.363], [3.772, 2.178, -4.371], [0.006, 0.001, -4.368], [1.261, 0.726, -3.847], [-0.003, 2.904, -3.85], [3.778, 0.723, -3.854], [2.517, 2.907, -3.852], [1.259, 0.727, -2.313], [0.0, 2.907, -2.313], [3.777, 0.727, -2.313], [2.518, 2.907, -2.313], [2.518, 1.454, -1.799], [1.259, 3.634, -1.799], [0.0, 1.454, -1.799], [-1.259, 3.634, -1.799], [2.518, 1.454, -0.257], [1.259, 3.634, -0.257], [0.0, 1.454, -0.257], [-1.259, 3.634, -0.257], [-1.259, 2.18, 0.257], [-2.518, 4.361, 0.257], [1.259, 2.18, 0.257], [0.0, 4.361, 0.257], [-1.259, 2.18, 1.799], [-2.518, 4.361, 1.799], [1.259, 2.18, 1.799], [0.0, 4.361, 1.799], [0.0, 2.907, 2.313], [1.259, 0.727, 2.313], [2.518, 2.907, 2.313], [3.777, 0.727, 2.313], [-0.005, 2.907, 3.854], [1.26, 0.727, 3.851], [2.517, 2.912, 3.853], [3.778, 0.725, 3.852], [0.002, 1.453, 4.358], [2.521, 1.457, 4.364], [1.253, 3.63, 4.364], [-1.261, 3.638, 4.364], [0.001, 1.458, 5.895], [1.253, 3.628, 5.905], [2.526, 1.455, 5.909], [-1.266, 3.641, 5.907], [-1.245, 2.197, 6.412], [1.265, 2.162, 6.411], [2.496, 4.371, 6.408], [-0.003, 4.36, 6.417], [-1.248, 2.223, 7.969], [2.475, 4.35, 7.964], [1.288, 2.154, 7.967], [-0.0, 4.364, 7.972], [2.518, 2.908, 8.415], [1.218, 0.658, 8.462], [0.084, 2.909, 8.463], [3.732, 0.797, 8.467], [3.544, 1.081, 9.876], [1.06, 0.359, 9.868], [0.424, 2.913, 9.877], [2.488, 2.896, 10.714], [2.506, -0.009, 10.967], [-0.01, 1.444, 10.957], [-0.966, 2.892, 11.805], [1.72, 4.265, 11.815], [1.714, 1.534, 11.817], [1.685, 4.311, 13.808], [1.68, 1.471, 13.809], [-0.898, 2.889, 13.805], [1.66, 4.347, 15.794], [1.657, 1.438, 15.796], [-0.857, 2.889, 15.798], [0.818, 2.893, 16.726], [-1.697, 4.346, 16.726], [3.338, 1.434, 16.726], [-0.016, 1.436, 17.656], [2.497, 2.891, 17.648], [-0.018, 4.348, 17.66], [-0.041, 1.475, 19.641], [2.538, 2.898, 19.637], [-0.038, 4.31, 19.645]]}, "structure_relaxed_in_r2scan": {"lattice_angstrom": [[5.035, 0.0, 0.0], [-2.518, 4.361, 0.0], [3.067, -2.301, 33.466]], "species": ["O", "O", "O", "Co", "Co", "Co", "O", "O", "O", "C", "C", "C", "C", "C", "C", "C", "C", "C", "C", "C", "C", "C", "C", "C", "C", "C", "C", "C", "C", "C", "C", "C", "C", "C", "C", "C", "C", "C", "C", "C", "C", "C", "C", "C", "C", "C", "C", "C", "C", "C", "C", "C", "C", "C", "C", "C", "C", "C", "C", "C", "C", "C", "C", "C", "C", "C", "C", "C", "C", "C", "C", "C", "C", "C", "C", "C", "C", "C", "C", "C", "C", "O", "O", "O", "Co", "Co", "Co", "O", "O", "O", "Pd", "Pd", "Pd", "O", "O", "O", "Co", "Co", "Co", "O", "O", "O", "Pd", "Pd", "Pd"], "cartesian_positions_angstrom": [[-0.639, 2.047, -11.75], [1.996, 0.731, -11.907], [1.869, 3.764, -11.751], [-1.394, 3.634, -10.971], [1.122, 2.18, -10.963], [3.455, 0.733, -10.643], [0.9, 0.71, -9.845], [2.664, 2.524, -9.884], [0.123, 3.309, -9.886], [1.183, 0.728, -8.472], [2.537, 2.83, -8.47], [0.018, 2.988, -8.475], [3.791, 0.729, -8.496], [-1.274, 3.634, -7.972], [-0.036, 1.482, -7.978], [1.286, 3.651, -7.983], [2.514, 1.412, -7.969], [-1.266, 3.631, -6.423], [-0.006, 1.473, -6.424], [1.277, 3.627, -6.424], [2.507, 1.435, -6.424], [0.002, 4.353, -5.916], [-2.518, 4.368, -5.911], [3.767, 2.176, -5.911], [1.259, 2.177, -5.907], [2.52, -0.004, -4.372], [1.26, 2.18, -4.366], [3.773, 2.178, -4.368], [0.001, 0.002, -4.367], [1.26, 0.724, -3.856], [-0.001, 2.907, -3.854], [3.777, 0.724, -3.855], [2.518, 2.908, -3.853], [1.259, 0.727, -2.313], [0.0, 2.907, -2.313], [3.777, 0.727, -2.313], [2.518, 2.907, -2.313], [2.518, 1.454, -1.799], [1.259, 3.634, -1.799], [0.0, 1.454, -1.799], [-1.259, 3.634, -1.799], [2.518, 1.454, -0.257], [1.259, 3.634, -0.257], [0.0, 1.454, -0.257], [-1.259, 3.634, -0.257], [-1.259, 2.18, 0.257], [-2.518, 4.361, 0.257], [1.259, 2.18, 0.257], [0.0, 4.361, 0.257], [-1.259, 2.18, 1.799], [-2.518, 4.361, 1.799], [1.259, 2.18, 1.799], [0.0, 4.361, 1.799], [0.0, 2.907, 2.313], [1.259, 0.727, 2.313], [2.518, 2.907, 2.313], [3.777, 0.727, 2.313], [-0.007, 2.906, 3.851], [1.26, 0.728, 3.856], [2.516, 2.909, 3.856], [3.779, 0.727, 3.853], [0.002, 1.456, 4.368], [2.524, 1.454, 4.368], [1.25, 3.631, 4.363], [-1.262, 3.637, 4.368], [-0.0, 1.459, 5.908], [1.256, 3.635, 5.906], [2.527, 1.458, 5.911], [-1.267, 3.647, 5.912], [-1.246, 2.202, 6.424], [1.269, 2.172, 6.414], [2.495, 4.372, 6.424], [-0.003, 4.361, 6.424], [-1.252, 2.23, 7.983], [2.486, 4.362, 7.977], [1.299, 2.172, 7.96], [-0.001, 4.36, 7.974], [2.528, 2.938, 8.495], [1.228, 0.68, 8.473], [0.084, 2.897, 8.472], [3.722, 0.798, 8.475], [3.499, 1.057, 9.885], [1.099, 0.425, 9.846], [0.411, 2.865, 9.886], [2.357, 2.652, 10.644], [2.459, -0.094, 10.97], [-0.061, 1.358, 10.962], [-1.058, 2.8, 11.75], [1.694, 4.127, 11.751], [1.631, 1.389, 11.906], [1.63, 4.18, 13.786], [1.592, 1.33, 13.857], [-0.986, 2.779, 13.786], [1.592, 4.235, 15.793], [1.59, 1.326, 15.83], [-0.928, 2.781, 15.794], [0.748, 2.783, 16.732], [-1.766, 4.235, 16.734], [3.272, 1.325, 16.732], [-0.087, 1.329, 17.672], [2.428, 2.781, 17.635], [-0.086, 4.237, 17.671], [-0.105, 1.377, 19.68], [2.453, 2.782, 19.608], [-0.094, 4.176, 19.679]]}}, {"contact_face": "(0001)", "contact_strains_percent": [1.0, 1.0], "area_angstrom2": 49.4, "formula": "C180Co21O43Pd14", "electron_barrier_eV": 3.39, "hole_barrier_eV": 1.91, "interface_energy_J_per_m2": 2.95, "k_mesh": [4, 4, 1], "largest_force_eV_per_angstrom": 0.336, "relaxation_settled": true, "thickest_mixed_layer_angstrom": 0.0, "contact_atoms": 78, "contact_atoms_over_3.6_angstrom_from_the_semiconductors": 44, "structure_from_the_learned_potential": {"lattice_angstrom": [[7.553, 0.0, 0.0], [-3.777, 6.541, 0.0], [-0.021, 2.888, 35.858]], "species": ["O", "O", "O", "O", "O", "O", "O", "Co", "Co", "Co", "Co", "Co", "Co", "Co", "O", "O", "O", "O", "O", "O", "O", "O", "C", "C", "C", "C", "C", "C", "C", "C", "C", "C", "C", "C", "C", "C", "C", "C", "C", "C", "C", "C", "C", "C", "C", "C", "C", "C", "C", "C", "C", "C", "C", "C", "C", "C", "C", "C", "C", "C", "C", "C", "C", "C", "C", "C", "C", "C", "C", "C", "C", "C", "C", "C", "C", "C", "C", "C", "C", "C", "C", "C", "C", "C", "C", "C", "C", "C", "C", "C", "C", "C", "C", "C", "C", "C", "C", "C", "C", "C", "C", "C", "C", "C", "C", "C", "C", "C", "C", "C", "C", "C", "C", "C", "C", "C", "C", "C", "C", "C", "C", "C", "C", "C", "C", "C", "C", "C", "C", "C", "C", "C", "C", "C", "C", "C", "C", "C", "C", "C", "C", "C", "C", "C", "C", "C", "C", "C", "C", "C", "C", "C", "C", "C", "C", "C", "C", "C", "C", "C", "C", "C", "C", "C", "C", "C", "C", "C", "C", "C", "C", "C", "C", "C", "C", "C", "C", "C", "C", "C", "C", "C", "C", "C", "C", "C", "C", "C", "C", "C", "C", "C", "C", "C", "C", "C", "C", "C", "C", "C", "C", "C", "O", "O", "O", "O", "O", "O", "O", "Co", "Co", "Co", "Co", "Co", "Co", "Co", "O", "O", "O", "O", "O", "O", "O", "Pd", "Pd", "Pd", "Pd", "Pd", "Pd", "Pd", "O", "O", "O", "O", "O", "O", "O", "Co", "Co", "Co", "Co", "Co", "Co", "Co", "O", "O", "O", "O", "O", "O", "O", "Pd", "Pd", "Pd", "Pd", "Pd", "Pd", "Pd"], "cartesian_positions_angstrom": [[2.521, 4.358, -14.187], [2.162, 1.671, -14.034], [0.379, 6.01, -14.033], [-2.528, 5.39, -14.038], [6.879, 0.775, -13.997], [-0.329, 3.385, -13.994], [4.794, 2.379, -13.992], [2.171, 5.863, -13.133], [1.4, 3.295, -13.143], [4.004, 3.916, -13.139], [3.74, 1.04, -13.089], [-0.962, 4.964, -13.091], [1.007, 0.527, -13.091], [6.303, 2.177, -12.939], [2.518, 0.001, -12.027], [0.886, 2.041, -11.94], [-2.208, 4.108, -11.937], [5.107, 0.396, -11.94], [3.596, 2.361, -11.91], [3.709, 6.297, -11.908], [0.241, 4.42, -11.908], [2.52, 4.36, -11.898], [-1.256, 6.543, -10.552], [1.18, 2.151, -10.534], [-2.449, 4.313, -10.535], [5.047, 0.086, -10.535], [3.739, 2.22, -10.53], [3.761, 6.486, -10.527], [0.056, 4.376, -10.528], [2.518, 4.363, -10.507], [6.296, 2.184, -10.465], [1.244, 0.705, -10.046], [3.768, 0.752, -10.039], [-1.229, 5.088, -10.038], [1.28, 5.126, -10.018], [-0.027, 2.909, -10.006], [6.306, 0.753, -10.013], [3.798, 5.053, -10.012], [2.48, 2.908, -10.018], [5.051, 2.886, -10.008], [1.251, 0.72, -8.488], [3.77, 0.739, -8.482], [-1.245, 5.089, -8.48], [1.272, 5.108, -8.478], [3.786, 5.07, -8.471], [2.496, 2.91, -8.474], [0.002, 2.919, -8.458], [6.304, 0.72, -8.465], [5.026, 2.906, -8.46], [0.007, 5.824, -7.969], [-2.512, 5.809, -7.971], [2.506, 1.454, -7.966], [5.038, 1.452, -7.967], [0.001, 1.456, -7.96], [-1.262, 3.636, -7.96], [2.525, 5.814, -7.951], [1.257, 3.647, -7.953], [3.77, 3.628, -7.95], [0.001, 5.819, -6.423], [2.514, 1.449, -6.42], [5.033, 1.455, -6.425], [-2.517, 5.815, -6.425], [-1.259, 3.634, -6.419], [0.006, 1.458, -6.418], [1.253, 3.644, -6.415], [2.523, 5.809, -6.412], [3.773, 3.636, -6.412], [3.772, 2.181, -5.913], [2.517, -0.003, -5.913], [1.263, 2.187, -5.906], [-1.259, 2.179, -5.906], [5.038, 4.364, -5.912], [5.037, 0.002, -5.91], [-0.005, 4.367, -5.903], [2.514, 4.358, -5.897], [-3.774, 6.543, -5.909], [3.777, 2.179, -4.372], [-1.255, 6.543, -4.372], [-2.517, 4.358, -4.372], [1.26, 2.18, -4.364], [5.035, 0.002, -4.369], [6.293, 2.182, -4.366], [2.52, 4.362, -4.361], [-0.004, 4.364, -4.363], [-3.778, 6.544, -4.368], [5.033, 2.907, -3.852], [3.78, 5.09, -3.853], [6.293, 0.727, -3.853], [-0.0, 2.908, -3.854], [-1.263, 5.092, -3.854], [1.261, 0.724, -3.856], [2.521, 2.907, -3.854], [1.26, 5.09, -3.854], [3.777, 0.729, -3.853], [5.036, 2.907, -2.313], [3.777, 5.088, -2.313], [6.294, 0.727, -2.313], [0.0, 2.907, -2.313], [-1.259, 5.088, -2.313], [1.259, 0.727, -2.313], [2.518, 2.907, -2.313], [1.259, 5.088, -2.313], [3.777, 0.727, -2.313], [-1.259, 3.634, -1.799], [-2.518, 5.814, -1.799], [0.0, 1.454, -1.799], [1.259, 3.634, -1.799], [0.0, 5.814, -1.799], [2.518, 1.454, -1.799], [3.777, 3.634, -1.799], [2.518, 5.814, -1.799], [5.036, 1.454, -1.799], [-1.259, 3.634, -0.257], [-2.518, 5.814, -0.257], [0.0, 1.454, -0.257], [1.259, 3.634, -0.257], [0.0, 5.814, -0.257], [2.518, 1.454, -0.257], [3.777, 3.634, -0.257], [2.518, 5.814, -0.257], [5.036, 1.454, -0.257], [0.0, 4.361, 0.257], [-1.259, 6.541, 0.257], [1.259, 2.18, 0.257], [2.518, 4.361, 0.257], [1.259, 6.541, 0.257], [3.777, 2.18, 0.257], [5.036, 4.361, 0.257], [0.0, 0.0, 0.257], [-1.259, 2.18, 0.257], [0.0, 4.361, 1.799], [-1.259, 6.541, 1.799], [1.259, 2.18, 1.799], [2.518, 4.361, 1.799], [1.259, 6.541, 1.799], [3.777, 2.18, 1.799], [5.036, 4.361, 1.799], [0.0, 0.0, 1.799], [-1.259, 2.18, 1.799], [1.259, 5.088, 2.313], [3.777, 0.727, 2.313], [2.518, 2.907, 2.313], [3.777, 5.088, 2.313], [6.294, 0.727, 2.313], [5.036, 2.907, 2.313], [-1.259, 5.088, 2.313], [1.259, 0.727, 2.313], [0.0, 2.907, 2.313], [1.258, 5.085, 3.854], [3.778, 0.724, 3.853], [2.517, 2.9, 3.851], [3.78, 5.088, 3.854], [6.297, 0.718, 3.859], [5.028, 2.907, 3.852], [-1.258, 5.087, 3.851], [1.26, 0.726, 3.853], [0.004, 2.906, 3.855], [-2.512, 5.819, 4.364], [0.001, 5.809, 4.367], [-1.266, 3.632, 4.357], [2.52, 5.804, 4.371], [1.265, 3.628, 4.371], [0.002, 1.454, 4.363], [3.767, 3.636, 4.364], [5.036, 1.452, 4.359], [2.522, 1.451, 4.366], [-2.509, 5.817, 5.901], [-1.272, 3.635, 5.895], [-0.001, 5.799, 5.904], [2.522, 5.807, 5.913], [1.254, 3.616, 5.919], [5.032, 1.452, 5.903], [0.002, 1.454, 5.904], [3.772, 3.643, 5.909], [2.535, 1.454, 5.912], [5.018, 4.378, 6.414], [6.285, 2.186, 6.404], [1.258, 6.526, 6.403], [-0.012, 4.33, 6.412], [-3.763, 6.547, 6.407], [-1.233, 6.545, 6.41], [2.502, 4.352, 6.431], [1.272, 2.157, 6.43], [3.786, 2.199, 6.436], [6.285, 2.16, 7.96], [7.538, 0.018, 7.961], [1.282, 6.535, 7.956], [-2.526, 4.416, 7.978], [-0.052, 4.325, 7.977], [-1.202, 6.514, 7.976], [2.471, 4.362, 7.994], [3.794, 2.215, 8.004], [1.282, 2.135, 7.992], [-1.262, 5.086, 8.362], [6.291, 0.725, 8.414], [1.163, 5.063, 8.477], [0.0, 2.804, 8.479], [5.062, 2.995, 8.48], [3.872, 0.768, 8.479], [1.324, 0.649, 8.475], [3.688, 5.142, 8.481], [2.51, 2.908, 8.5], [0.873, 4.964, 9.86], [5.12, 3.292, 9.868], [1.551, 0.446, 9.861], [-0.062, 2.47, 9.877], [4.206, 0.882, 9.886], [3.411, 5.369, 9.886], [2.515, 2.898, 9.962], [6.267, 0.698, 10.753], [4.048, 2.409, 11.011], [2.162, 4.471, 11.01], [1.316, 1.812, 11.007], [-0.815, 3.623, 11.069], [-2.759, 5.414, 11.073], [-0.237, 6.199, 11.07], [5.71, 2.14, 11.856], [0.25, 0.5, 11.852], [1.551, 6.035, 11.87], [3.757, 4.052, 11.955], [2.882, 1.239, 11.957], [0.883, 3.4, 11.954], [-1.273, 5.078, 12.073], [2.975, 1.305, 13.953], [5.723, 2.218, 13.896], [3.649, 4.093, 13.953], [1.477, 6.01, 13.902], [0.896, 3.28, 13.952], [-1.27, 5.072, 14.031], [0.314, 0.443, 13.894], [3.033, 1.329, 15.941], [5.736, 2.273, 15.905], [3.592, 4.125, 15.941], [1.422, 5.996, 15.908], [0.89, 3.213, 15.941], [-1.27, 5.07, 15.994], [0.356, 0.398, 15.904], [1.96, 0.09, 16.896], [4.66, 1.019, 16.856], [2.504, 2.889, 16.885], [0.353, 4.76, 16.898], [-0.194, 1.957, 16.854], [5.2, 3.818, 16.896], [3.047, 5.691, 16.856], [-2.899, 5.381, 17.839], [-0.188, 6.327, 17.84], [1.414, 1.652, 17.822], [-0.726, 3.505, 17.838], [6.283, 0.71, 17.762], [4.124, 2.565, 17.824], [1.98, 4.455, 17.824], [4.116, 2.49, 19.822], [-0.71, 3.564, 19.836], [-2.857, 5.333, 19.838], [6.28, 0.709, 19.725], [2.042, 4.482, 19.821], [-0.252, 6.308, 19.838], [1.354, 1.691, 19.819]]}, "structure_relaxed_in_r2scan": {"lattice_angstrom": [[7.553, 0.0, 0.0], [-3.777, 6.541, 0.0], [-0.081, 2.941, 35.865]], "species": ["O", "O", "O", "O", "O", "O", "O", "Co", "Co", "Co", "Co", "Co", "Co", "Co", "O", "O", "O", "O", "O", "O", "O", "O", "C", "C", "C", "C", "C", "C", "C", "C", "C", "C", "C", "C", "C", "C", "C", "C", "C", "C", "C", "C", "C", "C", "C", "C", "C", "C", "C", "C", "C", "C", "C", "C", "C", "C", "C", "C", "C", "C", "C", "C", "C", "C", "C", "C", "C", "C", "C", "C", "C", "C", "C", "C", "C", "C", "C", "C", "C", "C", "C", "C", "C", "C", "C", "C", "C", "C", "C", "C", "C", "C", "C", "C", "C", "C", "C", "C", "C", "C", "C", "C", "C", "C", "C", "C", "C", "C", "C", "C", "C", "C", "C", "C", "C", "C", "C", "C", "C", "C", "C", "C", "C", "C", "C", "C", "C", "C", "C", "C", "C", "C", "C", "C", "C", "C", "C", "C", "C", "C", "C", "C", "C", "C", "C", "C", "C", "C", "C", "C", "C", "C", "C", "C", "C", "C", "C", "C", "C", "C", "C", "C", "C", "C", "C", "C", "C", "C", "C", "C", "C", "C", "C", "C", "C", "C", "C", "C", "C", "C", "C", "C", "C", "C", "C", "C", "C", "C", "C", "C", "C", "C", "C", "C", "C", "C", "C", "C", "C", "C", "C", "C", "O", "O", "O", "O", "O", "O", "O", "Co", "Co", "Co", "Co", "Co", "Co", "Co", "O", "O", "O", "O", "O", "O", "O", "Pd", "Pd", "Pd", "Pd", "Pd", "Pd", "Pd", "O", "O", "O", "O", "O", "O", "O", "Co", "Co", "Co", "Co", "Co", "Co", "Co", "O", "O", "O", "O", "O", "O", "O", "Pd", "Pd", "Pd", "Pd", "Pd", "Pd", "Pd"], "cartesian_positions_angstrom": [[2.514, 4.252, -14.203], [2.174, 1.585, -14.054], [0.359, 5.928, -14.041], [-2.536, 5.3, -14.038], [6.896, 0.626, -14.086], [-0.352, 3.249, -13.878], [4.851, 2.292, -13.906], [2.137, 5.772, -13.194], [1.402, 3.205, -13.157], [3.999, 3.815, -13.09], [3.734, 0.983, -13.09], [-0.971, 4.887, -13.07], [1.02, 0.43, -13.122], [6.371, 1.894, -12.77], [2.526, -0.038, -12.021], [0.87, 1.987, -11.942], [-2.265, 4.18, -11.898], [5.154, 0.396, -11.978], [3.56, 2.31, -11.916], [3.696, 6.304, -11.897], [0.258, 4.433, -11.892], [2.533, 4.347, -11.904], [-1.256, 6.534, -10.563], [1.176, 2.138, -10.542], [-2.468, 4.329, -10.531], [5.056, 0.081, -10.55], [3.735, 2.217, -10.536], [3.76, 6.492, -10.529], [0.052, 4.375, -10.528], [2.524, 4.36, -10.518], [6.281, 2.208, -10.546], [1.244, 0.7, -10.038], [3.769, 0.75, -10.051], [-1.235, 5.087, -10.032], [1.281, 5.122, -10.025], [-0.03, 2.909, -10.018], [6.303, 0.76, -10.019], [3.793, 5.066, -10.005], [2.478, 2.903, -10.026], [5.042, 2.896, -10.017], [1.257, 0.718, -8.484], [3.773, 0.735, -8.486], [-1.248, 5.09, -8.482], [1.27, 5.111, -8.479], [3.789, 5.072, -8.47], [2.495, 2.905, -8.481], [-0.002, 2.917, -8.474], [6.3, 0.731, -8.473], [5.027, 2.907, -8.474], [0.004, 5.823, -7.965], [-2.511, 5.811, -7.964], [2.509, 1.454, -7.968], [5.037, 1.459, -7.964], [0.0, 1.459, -7.966], [-1.26, 3.634, -7.965], [2.528, 5.816, -7.962], [1.256, 3.644, -7.966], [3.768, 3.626, -7.962], [0.002, 5.82, -6.42], [2.515, 1.456, -6.422], [5.034, 1.452, -6.422], [-2.515, 5.813, -6.421], [-1.262, 3.64, -6.424], [-0.0, 1.453, -6.424], [1.26, 3.641, -6.423], [2.52, 5.818, -6.423], [3.769, 3.629, -6.422], [3.777, 2.178, -5.905], [2.518, 0.003, -5.908], [1.254, 2.184, -5.91], [-1.26, 2.184, -5.914], [5.03, 4.36, -5.908], [5.037, 0.002, -5.905], [-0.0, 4.364, -5.908], [2.518, 4.367, -5.905], [-3.775, 6.541, -5.911], [3.774, 2.182, -4.364], [-1.262, 6.539, -4.366], [-2.52, 4.362, -4.367], [1.259, 2.184, -4.367], [5.035, 0.001, -4.363], [6.293, 2.182, -4.371], [2.516, 4.359, -4.365], [-0.001, 4.36, -4.366], [-3.773, 6.539, -4.37], [5.035, 2.909, -3.855], [3.774, 5.087, -3.853], [6.298, 0.728, -3.856], [-0.001, 2.906, -3.855], [-1.26, 5.085, -3.854], [1.258, 0.731, -3.855], [2.517, 2.908, -3.851], [1.258, 5.088, -3.854], [3.773, 0.728, -3.855], [5.036, 2.907, -2.313], [3.777, 5.088, -2.313], [6.294, 0.727, -2.313], [0.0, 2.907, -2.313], [-1.259, 5.088, -2.313], [1.259, 0.727, -2.313], [2.518, 2.907, -2.313], [1.259, 5.088, -2.313], [3.777, 0.727, -2.313], [-1.259, 3.634, -1.799], [-2.518, 5.814, -1.799], [0.0, 1.454, -1.799], [1.259, 3.634, -1.799], [0.0, 5.814, -1.799], [2.518, 1.454, -1.799], [3.777, 3.634, -1.799], [2.518, 5.814, -1.799], [5.036, 1.454, -1.799], [-1.259, 3.634, -0.257], [-2.518, 5.814, -0.257], [0.0, 1.454, -0.257], [1.259, 3.634, -0.257], [0.0, 5.814, -0.257], [2.518, 1.454, -0.257], [3.777, 3.634, -0.257], [2.518, 5.814, -0.257], [5.036, 1.454, -0.257], [0.0, 4.361, 0.257], [-1.259, 6.541, 0.257], [1.259, 2.18, 0.257], [2.518, 4.361, 0.257], [1.259, 6.541, 0.257], [3.777, 2.18, 0.257], [5.036, 4.361, 0.257], [0.0, 0.0, 0.257], [-1.259, 2.18, 0.257], [0.0, 4.361, 1.799], [-1.259, 6.541, 1.799], [1.259, 2.18, 1.799], [2.518, 4.361, 1.799], [1.259, 6.541, 1.799], [3.777, 2.18, 1.799], [5.036, 4.361, 1.799], [0.0, 0.0, 1.799], [-1.259, 2.18, 1.799], [1.259, 5.088, 2.313], [3.777, 0.727, 2.313], [2.518, 2.907, 2.313], [3.777, 5.088, 2.313], [6.294, 0.727, 2.313], [5.036, 2.907, 2.313], [-1.259, 5.088, 2.313], [1.259, 0.727, 2.313], [0.0, 2.907, 2.313], [1.261, 5.081, 3.852], [3.775, 0.724, 3.855], [2.518, 2.909, 3.852], [3.778, 5.087, 3.855], [6.292, 0.73, 3.859], [5.03, 2.907, 3.854], [-1.257, 5.086, 3.854], [1.264, 0.73, 3.855], [-0.004, 2.906, 3.855], [-2.514, 5.819, 4.364], [0.007, 5.808, 4.367], [-1.268, 3.632, 4.366], [2.518, 5.812, 4.366], [1.258, 3.626, 4.366], [0.002, 1.454, 4.368], [3.771, 3.636, 4.372], [5.029, 1.455, 4.372], [2.524, 1.459, 4.369], [-2.51, 5.826, 5.906], [-1.272, 3.635, 5.906], [0.01, 5.805, 5.906], [2.522, 5.813, 5.91], [1.256, 3.616, 5.909], [5.035, 1.454, 5.916], [-0.0, 1.451, 5.911], [3.762, 3.643, 5.918], [2.53, 1.457, 5.913], [5.012, 4.383, 6.413], [6.286, 2.184, 6.419], [1.27, 6.534, 6.419], [-0.008, 4.335, 6.405], [-3.771, 6.546, 6.423], [-1.227, 6.546, 6.413], [2.493, 4.358, 6.434], [1.268, 2.16, 6.435], [3.785, 2.196, 6.436], [6.283, 2.171, 7.968], [7.543, 0.021, 7.971], [1.282, 6.54, 7.968], [-2.53, 4.414, 7.973], [-0.039, 4.326, 7.953], [-1.208, 6.516, 7.969], [2.468, 4.357, 7.997], [3.803, 2.214, 8.004], [1.281, 2.138, 7.991], [-1.256, 5.081, 8.401], [6.305, 0.748, 8.486], [1.162, 5.064, 8.485], [0.004, 2.824, 8.469], [5.06, 3.0, 8.493], [3.863, 0.762, 8.476], [1.32, 0.65, 8.487], [3.68, 5.137, 8.478], [2.515, 2.896, 8.509], [0.863, 4.963, 9.868], [5.084, 3.304, 9.885], [1.545, 0.429, 9.865], [-0.017, 2.536, 9.839], [4.213, 0.848, 9.898], [3.351, 5.356, 9.881], [2.497, 2.878, 9.964], [6.126, 0.528, 10.653], [4.018, 2.376, 11.01], [2.11, 4.418, 11.044], [1.273, 1.782, 10.997], [-0.884, 3.554, 11.022], [-2.821, 5.394, 11.04], [-0.263, 6.145, 11.035], [5.691, 2.06, 11.797], [0.178, 0.45, 11.789], [1.466, 5.954, 11.955], [3.715, 4.008, 11.966], [2.833, 1.187, 11.944], [0.826, 3.358, 11.956], [-1.332, 5.028, 12.032], [2.916, 1.244, 13.941], [5.67, 2.138, 13.862], [3.61, 4.041, 13.954], [1.406, 5.936, 13.936], [0.85, 3.23, 13.946], [-1.322, 5.014, 14.003], [0.248, 0.387, 13.862], [2.976, 1.266, 15.937], [5.678, 2.208, 15.893], [3.538, 4.07, 15.941], [1.37, 5.942, 15.933], [0.84, 3.155, 15.933], [-1.326, 5.011, 15.973], [0.303, 0.335, 15.896], [1.908, 0.027, 16.899], [4.602, 0.961, 16.867], [2.452, 2.829, 16.883], [0.298, 4.703, 16.897], [-0.245, 1.897, 16.844], [5.147, 3.758, 16.89], [2.998, 5.632, 16.866], [-2.945, 5.318, 17.857], [-0.248, 6.262, 17.867], [1.36, 1.59, 17.825], [-0.782, 3.442, 17.816], [6.231, 0.657, 17.766], [4.067, 2.508, 17.827], [1.926, 4.393, 17.827], [4.044, 2.432, 19.826], [-0.756, 3.49, 19.806], [-2.888, 5.274, 19.886], [6.224, 0.662, 19.724], [2.006, 4.437, 19.82], [-0.326, 6.23, 19.899], [1.293, 1.642, 19.827]]}}], "notes_on_the_results": {"notes": ["the search could add or remove atoms at the chemical potentials given, as if from a reservoir, and the interface energy includes what that gained; had the two crystals been their only source, with pure elements left over, the same cells would give 4.55 J/m², or less if those elements reacted in turn"]}, "run_times": ["structure search with the learned potential PET-MAD, 3 runs (105 to 275 atoms): 514 to 1,410 s each on 16 vCPUs (AMD EPYC, Intel Xeon).", "r²SCAN relaxation in our DFT code, 3 runs (105 to 275 atoms): 244 to 640 s each on 16 vCPUs (AMD EPYC).", "r²SCAN single point in our DFT code (275 atoms): 1,686 s on 16 vCPUs (AMD EPYC).", "r²SCAN single point in our DFT code, 2 runs (105 to 258 atoms): 131 to 321 s each on 16 vCPUs (Intel Xeon)."]}